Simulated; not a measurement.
{"formula": "LaAg2Zn3", "space_group": "P6/mmm", "property": "relaxed structure and formation energy", "method": {"name": "r²SCAN", "program": "dft", "known_error": "On alloys and other crystals with few anions or none in our tests, it missed measured formation enthalpies by 0.05 eV per atom and volumes by 1.5% on average. Its competing phases and elements may have used any of our builds. Put on one zero, their energies agreed within 0.13 meV per atom in nine of ten, but about one magnetic run in fifty ended in another state."}, "notes": ["A learned potential took the relaxation's first steps, and DFT finished it. No distortion of lower symmetry was looked for, except any that an order of spins or orbitals brings, so the crystal may be unstable against one.", "The hull is built from a list of measured and predicted phases of these elements, in the same method. Most of those were relaxed by a learned potential and then loosely by DFT, which in a few left the potential's cell as it was.", "In our tests the cohesive energies of 22 transition metals missed by 0.4 eV per atom on average, and a compound carries its elements' errors in proportion.", "The states at the Fermi level are averaged over about 0.1 eV.", "The formation energy is relative to double hcp La, fcc Ag and hcp Zn.", "Our list of phases has no other structure of this formula, so none was compared."], "structure": {"cell": {"a": 5.455, "c": 4.467}, "sites": [["La", "1a", 0, 0, 0], ["Ag", "2c", "1/3", "2/3", 0], ["Zn", "3g", 0.5, 0, 0.5]], "relaxed_in": "r²SCAN", "before_relaxation": {"source": "a calculated one, made by putting other elements into a structure from the Materials Project or the Crystallography Open Database and relaxing it with the learned potential PET-OMat", "space_group": "P6/mmm", "cell": {"a": 5.508, "c": 4.523}, "sites": [["La", "1a", 0, 0, 0], ["Ag", "2c", "1/3", "2/3", 0], ["Zn", "3g", 0.5, 0, 0.5]]}}, "values": {"formation_energy_eV_per_atom": -0.294, "energy_above_hull_meV_per_atom": 0, "cohesive_energy_eV_per_atom": 2.64, "band_gap_eV": 0.0, "states_at_fermi_level_per_eV_per_atom": 0.49, "unenhanced_sommerfeld_coefficient_mJ_per_K2_per_mol_of_atoms": 1.15, "density_g_per_cm3": 7.95, "volume_Å3_per_atom": 19.18, "magnetic_order": "none", "dimensions_of_bonding": 3, "is_polar": false, "nearest_neighbours_Å": {"Ag–Zn": 2.73, "Zn–Zn": 2.73, "La–Ag": 3.15}, "neighbours": {"La": "6 Ag at 3.15 Å and 12 Zn at 3.53 Å", "Ag": "6 Zn at 2.73 Å, 3 Ag at 3.15 Å and 3 La at 3.15 Å", "Zn": "4 Zn at 2.73 Å, 4 Ag at 2.73 Å and 4 La at 3.53 Å [icosahedron]"}, "lowest_mixture_of_other_formulas": [{"formula": "La3Zn22", "space_group": "I4_1/amd", "share_of_atoms": 0.498, "formation_energy_eV_per_atom": -0.314, "structure_is_from": "the Materials Project"}, {"formula": "La14Ag51", "space_group": "P-6", "share_of_atoms": 0.425, "formation_energy_eV_per_atom": -0.253, "structure_is_from": "the Materials Project"}, {"formula": "LaZn4", "space_group": "Cmcm", "share_of_atoms": 0.077, "formation_energy_eV_per_atom": -0.372, "structure_is_from": "the Materials Project"}], "energy_above_that_mixture_meV_per_atom": -2}, "notes_on_the_results": {"notes": ["The relaxed crystal is itself among the listed phases, one from OQMD.", "No lower state came from starting with parallel or opposed spins."]}, "run_times": {"relaxation_and_ground_state": ["The learned potential PET-MAD, first guess at the structure, which DFT may not use (6 atoms): 11 s on 4 vCPUs (Intel Xeon).", "r²SCAN single point, 8 runs: from 6 s (6 atoms, 392 k-points, light settings) to 16 s (12 atoms, 196 k-points, spin-polarised, light settings) on 4 vCPUs (AMD EPYC), summing to 74 s.", "r²SCAN single point, 2 runs (12 atoms, 192 k-points, spin-polarised, light settings): 11 to 15 s each on 16 vCPUs (AMD EPYC).", "r²SCAN relaxation (6 atoms, 441 k-points, 5 steps): 12 s on 4 vCPUs (AMD EPYC).", "r²SCAN relaxation (6 atoms, 891 k-points, 4 steps): 8 s on 16 vCPUs (AMD EPYC).", "r²SCAN single point with band energies (6 atoms, 441 k-points, bands at 166 k-points): 9 s on 4 vCPUs (AMD EPYC).", "Together these used 16 vCPU-minutes."]}}